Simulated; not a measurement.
{"formula": "Sr2FeNbO6", "space_group": "P2_1/c", "property": "orbital make-up of the electronic states", "method": {"name": "r²SCAN+U (U = 2.5 eV on Fe), with Löwdin's projections of the states", "program": "our DFT code", "known_error": "In our tests on eleven compounds of Cr to Ni, VASP's U, which acts on other orbitals than our DFT code's, gave the d states 1 to 9 points more of the valence edge, in one made the lowest empty state another band's, and moved the d states' centre up by up to 0.4 eV and the anion's p down by up to 0.6 in the five where those were compared, while another choice of orbitals often changes a share by 10 to 60% of itself."}, "notes": ["Our DFT code projects the states on free atoms' orbitals, made orthogonal by Löwdin's method, and our own script averages over energy, so counts and shares are approximate.", "A shell's centre is the mean energy of the middle 80% of its filled states, over all its element's atoms, and its marks are the means around their 10% and 90% points. Its count includes its share of the bonds, so a formally empty shell has one too.", "What a shell has below the lowest energy that is counted, as in the 2s bands of N, O and F, is left out, so its count can be short.", "Energies are from the valence-band top, and states are counted down to −12 eV. A shell may have gaps between its marks, so its centre is a mean and needn't be a level. Weight in a distant band can pull a mark far out, and the centre too.", "The U lowers the filled states of the shell that it acts on and raises the empty ones, so these figures depend on its size.", "The shares of the highest filled and the lowest empty state are means over any states that are degenerate with them. Those within 0.3 eV can differ, since a flatter band nearby can outweigh that state.", "The rest of the states lies in shells that aren't named, such as most elements' outer s, or in no orbital, as between the atoms. Most metals' empty p shells aren't projected on, so their neighbours' counts and shares take in part of that weight.", "The empty d shell of Sr is projected on for the shares, and not for the counts.", "The d shell of Sr is wide enough to take in part of the neighbours' states, so its weight in the filled states can be too high.", "The remaining notes are on the crystal's structure and ground state.", "In our tests on oxides, the gap in r²SCAN with a U missed measured ones by 0.5 eV on average, and was about as often too wide as too narrow.", "r²SCAN+U can choose the wrong magnetic order, or give one to a crystal that really has none."], "structure": {"cell": {"a": 5.633, "b": 5.612, "c": 9.724, "beta": 125.4}, "sites": [["Sr", "4e", 0.2472, 0.0096, 0.7497], ["Fe", "2a", 0, 0, 0], ["Nb", "2d", 0.5, 0, 0.5], ["O", "4e", 0.2128, 0.2334, 0.4747], ["O", "4e", 0.2415, 0.7374, 0.4746], ["O", "4e", 0.3012, 0.0036, 0.2523]], "relaxed_in": "r²SCAN+U (U = 2.5 eV on Fe)", "starting_structure": "a calculated one from the Alexandria database"}, "values": {"filled_shells": {"Fe 3d": {"electrons_per_atom": 5.6, "centre_eV": -5.48, "lower_mark_eV": -6.5, "upper_mark_eV": -1.5}, "Nb 4d": {"electrons_per_atom": 2.6, "centre_eV": -3.69, "lower_mark_eV": -5.0, "upper_mark_eV": -2.3}, "O 2p": {"electrons_per_atom": 5.1, "centre_eV": -2.18, "lower_mark_eV": -4.5, "upper_mark_eV": -0.5}}, "shares_within_0.3_eV_of_the_valence_band_top_percent": {"O 2p": 80, "Fe 3d": 13, "Nb 4d": 2, "Sr 4d": 1, "the rest": 4}, "shares_within_0.3_eV_of_the_conduction_band_bottom_percent": {"Fe 3d": 74, "Nb 4d": 16, "O 2p": 7, "Sr 4d": 2, "the rest": 1}, "shares_of_the_highest_filled_state_percent": {"O 2p": 85, "Fe 3d": 11, "Nb 4d": 1, "the rest": 3}, "shares_of_the_lowest_empty_state_percent": {"Fe 3d": 72, "Nb 4d": 18, "O 2p": 5, "Sr 4d": 3, "the rest": 2}}, "ground_state": {"method": "r²SCAN+U", "program": "our DFT code", "energy_above_hull_meV_per_atom": 0, "magnetic_order": "antiferromagnetic"}, "run_times": {"this_property": ["Our DFT code, r²SCAN+U single point with density of states, 2 runs (40 atoms, 45 k-points, 360-point k-mesh for the density of states, spin-polarised): 2.3 to 7.8 min each on 16 vCPUs (AMD EPYC).", "Of these, the runs added for the analysis of the shells (methods run: r²SCAN+U) used 2.1 vCPU-hours.", "Of these, the runs added for the analysis of the band edges (methods run: r²SCAN+U) used 37 vCPU-minutes.", "A calculation may also rest on runs that weren't added for it."]}}